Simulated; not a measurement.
{"formula": "Rb4Mn3F10", "space_group": "I4/mmm", "property": "altermagnetism and spin splitting", "method": {"name": "r²SCAN+U (U = 1.7 eV on Mn)", "program": "dft", "known_error": "Its classing of a given order agreed with a second analysis for all 137 antiferromagnets in our tests, so it is as sure as the calculated order and structure."}, "notes": ["The remaining notes are on the crystal's structure and ground state.", "In our tests on five chlorides and bromides, the gap in r²SCAN with a U was up to 1.5 eV too narrow. We have tested no fluoride, whose gap may be several eV too narrow.", "r²SCAN+U can choose the wrong magnetic order, or give one to a crystal that really has none."], "values": {"is_altermagnet": false, "largest_spin_moment_within_a_sphere_μB": 4.26}, "structure": {"cell": {"a": 4.243, "c": 30.788}, "sites": [["Rb", "4e", 0, 0, 0.2969], ["Rb", "4e", 0, 0, 0.4315], ["Mn", "2a", 0, 0, 0], ["Mn", "4e", 0, 0, 0.1383], ["F", "4c", 0, 0.5, 0], ["F", "4e", 0, 0, 0.069], ["F", "4e", 0, 0, 0.2065], ["F", "8g", 0, 0.5, 0.1374]], "relaxed_in": "r²SCAN+U (U = 1.7 eV on Mn)", "starting_structure": "a calculated one from the Alexandria database"}, "ground_state": {"method": "r²SCAN+U", "program": "dft", "energy_above_hull_meV_per_atom": 0, "magnetic_order": "antiferromagnetic"}, "notes_on_the_results": {"notes": ["In the calculated order, spins are opposed in all of the Mn1–Mn1 pairs at 4.24 Å and in all of the Mn2–Mn2 pairs at 4.24 Å. An element's sites are numbered as they come in the structure. The real crystal's pattern can be another.", "It isn't an altermagnet, since a translation takes one spin's atoms to the other's, which makes the two spins' bands the same at every k-point. None of the orders that were searched is one."]}}